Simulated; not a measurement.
{"formula": "HfAu2", "space_group": "I4/mmm", "property": "orbital make-up of the electronic states", "method": {"name": "r²SCAN, with Löwdin's projections of the states", "program": "our DFT code", "known_error": "In our tests on 61 crystals, our DFT code and VASP agreed within 0.05 eV on a centre and 1 point on a share nine times in ten, but another choice of orbitals often changes a share by 10 to 60% of itself, and typically moves a centre by 0.1 eV, or by 0.3 for an early metal's d and 0.7 for a metal's p."}, "notes": ["Our DFT code projects the states on free atoms' orbitals, made orthogonal by Löwdin's method, and our own script averages over energy, so counts and shares are approximate.", "A shell's centre is the mean energy of the middle 80% of its filled states, over all its element's atoms, and its marks are the means around their 10% and 90% points. Its count includes its share of the bonds, so a formally empty shell has one too.", "Energies are from the Fermi level, and states are counted down to −12 eV, or −17 for Hf 5d. A shell may have gaps between its marks, so its centre is a mean and needn't be a level. Weight in a distant band can pull a mark far out, and the centre too.", "Densities of states are of both spins, and are converged to about 5%, except beside narrow peaks and in dips. Those at the Fermi level are averaged over about 0.1 eV, so beside a steep edge they take in its tail.", "The rest of the states lies in shells that aren't named, such as most elements' outer s, or in no orbital, as between the atoms. Most metals' empty p shells aren't projected on, so their neighbours' counts and shares take in part of that weight.", "These states are calculated without spin–orbit coupling, which would split Au 5d and Hf 5d."], "caution": "The crystal's structure or ground state is in some doubt; see the notes after the results.", "structure": {"cell": {"a": 3.553, "c": 8.722}, "sites": [["Hf", "2a", 0, 0, 0], ["Au", "4e", 0, 0, 0.3325]], "relaxed_in": "r²SCAN", "starting_structure": "a calculated one from the Materials Project"}, "values": {"filled_shells": {"Hf 5d": {"electrons_per_atom": 3.2, "centre_eV": -3.55, "lower_mark_eV": -7.3, "upper_mark_eV": -0.6}, "Au 5d": {"electrons_per_atom": 9.5, "centre_eV": -5.84, "lower_mark_eV": -7.3, "upper_mark_eV": -4.2}}, "states_at_the_fermi_level_per_eV_per_atom": 0.37, "mean_states_per_eV_per_atom_in_ranges_from_the_fermi_level": {"−1.5 to 0 eV": 0.29, "−0.3 to 0 eV": 0.32, "0 to 0.3 eV": 0.49, "0 to 1.5 eV": 0.8}, "shares_at_the_fermi_level_percent": {"Hf 5d": 71, "Au 5d": 14, "the rest": 16}, "states_at_the_fermi_level_per_eV_per_atom_of_its_element": {"Hf 5d": 0.77, "Au 5d": 0.076}}, "ground_state": {"method": "r²SCAN", "program": "our DFT code", "energy_above_hull_meV_per_atom": 0, "magnetic_order": "ferromagnetic", "kind_of_order_is_decided_in_this_method": false}, "notes_on_the_results": {"notes": ["Within 1.5 eV of the Fermi level the density of states, per eV and atom and averaged over about 0.1 eV, is highest (1.29) at +1.30 eV. Within 1.5 eV of the Fermi level it is lowest (0.19) at −0.50 eV.", "The remaining notes are on the crystal's structure and ground state.", "The magnetic order is undecided, since the lowest states are too close to rank with confidence. DFT often gives a metal weak moments that the real one lacks, so this one's may not be real."]}, "run_times": {"this_property": ["Our DFT code, r²SCAN single point with density of states (3 atoms, 11×11×11 k-mesh, 20×20×20 k-mesh for the density of states, spin-polarised): 10 s on 16 vCPUs (AMD EPYC)."]}}